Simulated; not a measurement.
{"formula": "SrGa2O4", "space_group": "P2_1/c", "property": "point defect", "of": {"defect": "interstitial O"}, "method": {"name": "r²SCAN supercell at one k-point, searched from several starting structures in PBEsol, relaxed in VASP, given its energies by single points in our DFT code, corrected for its size, and set against HSE06's band edges", "program": "VASP 6.6.1 for the supercells' structures, with our DFT code for their energies, our DFT code for the band edges and the permittivity, and pydefect 0.10.1 for the correction", "known_error": "This sort of defect wasn't checked systematically, but donors' levels deeper than 0.1 eV were 0.4 eV from measured ones on average, and anion vacancies' 0.6 eV; formation energies were 0.5 eV off for Schottky and Frenkel pairs, nearly all in halides, and a like calculation of neutral oxygen vacancies was 0.8 eV off. All those tests but the oxygen vacancies' had VASP's energies for the supercells, and not our DFT code's. The cells weren't relaxed again in our DFT code, which would usually change the energies only slightly. A capture's relaxation and emission peak are more sensitive to that."}, "notes": ["Charges from +2 to −2 were calculated, in a supercell of 112 atoms whose images lie 12.3 Å apart. There, at one mean-value k-point, away from Γ, VASP relaxed 16 defect structures with PBEsol, and then, with r²SCAN, the best at each charge that the defect held. A relaxation stops, often at its first step in the second functional, once it is predicted to gain under 4 meV more in the first or 8 meV in the second, and that gain is counted. One that runs out of steps may have up to 50 meV left. The size correction (after Kumagai and Oba) uses a static permittivity of 8.4 to 11.0 by axis.", "The remaining notes are on the crystal's structure and ground state.", "The gap in r²SCAN is typically 20 to 30% too narrow, by our tests."], "structure": {"cell": {"a": 8.387, "b": 8.99, "c": 10.687, "beta": 93.98}, "sites": [["Sr", "4e", 0.0041, 0.2119, 0.3692], ["Sr", "4e", 0.4639, 0.7374, 0.151], ["Ga", "4e", 0.1777, 0.0559, 0.1402], ["Ga", "4e", 0.2201, 0.5645, 0.3697], ["Ga", "4e", 0.2945, 0.1078, 0.6206], ["Ga", "4e", 0.3043, 0.5948, 0.8901], ["O", "4e", 0.0212, 0.0114, 0.8203], ["O", "4e", 0.1524, 0.2439, 0.076], ["O", "4e", 0.2173, 0.5647, 0.0419], ["O", "4e", 0.2261, 0.7495, 0.2926], ["O", "4e", 0.2594, 0.5859, 0.5395], ["O", "4e", 0.2829, 0.0792, 0.2983], ["O", "4e", 0.3516, 0.0585, 0.7859], ["O", "4e", 0.4903, 0.161, 0.5669]], "relaxed_in": "r²SCAN", "starting_structure": "a calculated one from the Materials Project"}, "values": {"host_band_gap_eV": 4.93, "stable_charges": [1, 0, -2], "further_charges_may_be_stable": true, "transition_levels": [{"charges": "+1/0", "above_valence_band_eV": 1.47, "below_conduction_band_eV": 3.46}, {"charges": "0/-2", "above_valence_band_eV": 3.09, "below_conduction_band_eV": 1.84}], "formation_energy_with_fermi_level_at_valence_band_top_eV": {"+2": 0.89, "+1": 0.84, "0": 2.31, "-1": 5.41, "-2": 8.49}, "formation_energy_with_fermi_level_in_mid_gap_eV": 2.31, "growth_for_these_energies": {"favours_the_defect": "most", "chemical_potentials_from_elements_at_0_K_eV": {"O": -1.1}, "in_equilibrium_with": ["O₂ gas at 1000 K and 1 bar"]}, "opposite_growth": {"chemical_potentials_from_elements_at_0_K_eV": {"O": -3.63}, "in_equilibrium_with": ["elemental Ga", "solid Sr₃Ga₄O₉ from the Materials Project"], "adds_to_formation_energy_eV": 2.53}, "unpaired_electrons": {"+1": 1, "0": 0, "-2": 0}, "capture_of_a_carrier": {"charge_before": -2, "captures": "hole", "zero_phonon_line_eV": 3.08, "relaxation_energy_eV": 1.23, "mean_phonon_energy_meV": 44, "huang_rhys_factor": 28.0, "classical_barrier_to_nonradiative_capture_eV": 0.69, "emission_peak_if_radiative_eV": 1.85, "emission_width_at_300_K_eV": 0.66}}, "ground_state": {"method": "r²SCAN", "program": "our DFT code", "energy_above_hull_meV_per_atom": 0, "magnetic_order": "none"}, "notes_on_the_results": {"notes": ["Aligned by the mean electrostatic potential, HSE06's valence-band top lies 0.77 eV below r²SCAN's, and its conduction-band bottom 0.33 eV above r²SCAN's, whose gap is 3.83 eV with the supercell's settings. Unless it is said below, a deep level stays put while those edges move, so its depth changes by that edge's shift.", "The formation energies and levels are from single points in our DFT code with r²SCAN, at the same k-point, on the structures that VASP relaxed: the perfect cell's and the defect's at charges of +2, +1, 0, −1 and −2. The elements' energies are our DFT code's too, as the chemical potentials are. The structures, the spins, the orbitals that decide which states count and the relaxation that follows a capture are VASP's. So are r²SCAN's own gap and band edges above, and the energy by which the perfect crystal traps a carrier, which therefore compares only roughly with the energies here.", "The level (0/−2) takes more than one electron at once, but there the charge −1 lies 0.01 eV higher, so near that a negative U isn't shown.", "At a charge of −2, it has 4 Ga at 1.97 to 2.51 Å and 2 Sr at 2.56 to 2.68 Å, and 2 O atoms have moved 0.7 to 0.9 Å away from it. At a charge of 0, it has 1 O at 1.54 Å. At a charge of +1, with one unpaired electron and 91% of the atoms' spin on two O, it has 1 O at 1.36 Å.", "At a charge of +2 it or the atoms near it can rearrange, but the best such structure that was found misses being stable by 0.05 eV where it comes nearest: it has 2 O at 1.45 to 1.49 Å, and 3 O atoms have moved 0.6 to 0.8 Å off their sites.", "From its element at 0 K, whatever else that would form, it costs 1.10 eV less.", "At a charge of −2 the defect can capture a hole from the valence-band top, which frees 3.08 eV. The atoms then move, and give 1.23 eV to phonons, so the emission peaks at 1.85 eV. Of that relaxation, 0.36 eV is the correction for the cell's size, mostly for the ions' polarisation beyond it. The motion and its forces are only those within the cell. By the forces that set off that motion, the phonons' mean energy is 44 meV, and so the Huang–Rhys factor is 28. That makes the band 0.55 eV wide at half its height in the cold, and 0.66 eV at 300 K. The two states' parabolas cross 0.69 eV up, which is the classical barrier to capture without light. Any error in HSE06's gap passes into these energies. This capture is at the level (−1/−2), 3.08 eV above the valence-band top and 1.85 eV below the conduction-band bottom. That isn't among the levels above, since the state at a charge of −1 misses being stable by 0.01 eV where it comes nearest. In that state, with one unpaired electron and 78% of the atoms' spin on two O, it has 4 Ga at 2.05 to 2.60 Å, 2 O at 2.17 to 2.33 Å and 2 Sr at 2.66 Å, and one O atom has moved 0.7 Å away from it. Stiff modes rule the phonons' mean energy, so the Huang–Rhys factor is a lower bound. The hole is taken from its band's edge, though by this method it first traps itself in this crystal, by 1.20 eV, which would lower the zero-phonon line by as much. In our tests in GaN, this method's emission peaks were 0.15 to 0.9 eV too low.", "O₂ is taken as no richer than at 1000 K and 1 bar, and all else is at 0 K. With the Fermi level less than 0.69 eV below the conduction-band bottom its energy is below zero, so it would form until it had pushed the Fermi level back.", "Each charge's spin was chosen at a k-point that splits degenerate levels, and in PBEsol unless another came close there, so a higher one may be the true one. Only its likeliest places were calculated, so a lower one may have been missed. Only the nearest neighbours are listed, so longer bonds may be left out. HSE06 often makes so wide a gap too narrow, by a few tenths of an eV or, in the widest, by over 2 eV, so levels may lie further from one edge or both than is given, and one just inside the true gap may be missed. The edges' error also passes into the formation energies of charged states, and of those with a shallow or localised carrier."]}, "run_times": {"this_property": ["Our DFT code, r²SCAN single point (56 atoms, 12 k-points): 14 s on 16 vCPUs (AMD EPYC).", "Our DFT code, r²SCAN single point, 6 runs (1 k-point): from 54 s (113 atoms, charged cell) to 4.5 min (113 atoms, spin-polarised, charged cell) on 4 vCPUs (Intel Xeon), summing to 14 min.", "Our DFT code, HSE06 single point (56 atoms, 8 k-points): 3.0 min on 32 vCPUs (AMD EPYC).", "Our DFT code, r²SCAN single point with band energies (56 atoms, 30 k-points, bands at 4 k-points): 21 s on 16 vCPUs (AMD EPYC).", "Our DFT code, r²SCAN DFPT Γ-point phonons, permittivity and Born charges with their ground state (56 atoms, 12 k-points, further k-points of its own for the field's response): 7.0 min on 16 vCPUs (AMD EPYC).", "pydefect, finite-size charge corrections, 18 runs: 2 to 3 s each on 4 vCPUs (AMD EPYC), summing to 47 s.", "Its runs, timed or not, include those on the perfect crystal, and any on an element, but not those behind its hull of competing phases."]}}